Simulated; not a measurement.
{"fragment": "SiI3CH2CHCH2", "formula": "SiC3H5I3", "face": "CoSi₂(111)", "about": "Part of a network of reactions for the thermal atomic layer deposition of CoSi2 on itself. The slab was cut from the crystal at rev-vdW-DF2's lattice (a = 5.349 Å), and is 10.7 Å thick, with its lowest 50% of atoms held and Si outermost. In rev-vdW-DF2 it had the lowest surface energy of 18 endings of 9 low-index faces that aren't polar, each in its smallest cell, at chemical potentials midway between those of the film's equilibria with its two neighbouring solids. In rev-vdW-DF2's tests of this slab with Cl, CO and an adatom, a finer k-mesh than the energies' moved an energy of adsorption by up to 0.02 eV (1.6%), a wider cell (where the site was the same) by 0.01 eV (1.2%), and more held layers by 0.09 eV (7.5%), where the percentages are of those energies' mean size.", "method": "Plane-wave PAW DFT. rev-vdW-DF2 made the structures and vibrations, from starts that learned potentials proposed, and r²SCAN+rVV10, optB88-vdW and RPBE are single points on those structures. optB88-vdW is close kin to rev-vdW-DF2, so their agreement shows little, and RPBE has no dispersion, so it binds large fragments too weakly. A star marks what is adsorbed. Each fragment is alone in its cell on a clean face, where a film that grows is crowded and rough. Energies are electronic, with no zero-point energy unless they say so. The slab is Co36Si72, with its lowest 54 atoms held, in a cell of 1.12 nm² by 30 Å, with a dipole correction. Its k-mesh is 2×2 shifted for structures and 3×3 shifted for energies, which are extrapolated from a Gaussian smearing of 0.2 eV. Each energy had a search for lower electronic states. rev-vdW-DF2's also tested for a magnet, and the other methods have spin only where it found one. Free molecules and solids were relaxed in rev-vdW-DF2 too, in cells and meshes of their own, and each method has one cutoff for them and the slab. Atoms count as bonded within 1.22 times the sum of their covalent radii plus 0.1 Å, and hollows of different stacking aren't told apart. Wavenumbers are with the slab held still, so by the reduced mass the stretch of a bond to one of its atoms is too low, by up to about half where that atom is much the lighter.", "search": "The learned potential PET-MAD relaxed 112 starts, which were made by bringing the free molecule down onto the face, so a form that lies behind a barrier isn't among them. It then tried 96 changes to the lowest. Another learned potential relaxed 144 more starts. DFT relaxed 6 of the proposed structures. Its state came from none of those searches' starts, but from a second search or a saddle's descent.", "known_errors": ["Against 9 binding energies of H, O and small molecules on Ru, Rh and Ir, derived from measurements, the mean absolute error was 0.33 eV (29% of the mean size) in rev-vdW-DF2, 0.49 (43%) in r²SCAN+rVV10, 0.33 (29%) in optB88-vdW and 0.29 (25%) in RPBE. In rev-vdW-DF2, all of them were too strong. RPBE's error is mostly that of NH₃ and two alkanes, which it binds too weakly or not at all. In rev-vdW-DF2, 7 differences between them of over 0.2 eV (0.61 on average) were 25% off, and 100% had the right sign. So rev-vdW-DF2 missed our pass mark (0.2 eV and 25%, with differences under 50% off and 85% right in sign). Trends between faces are barely tested. No measured case had a halogen, a precursor or a large ligand, or was on Mo or a compound.", "A random 75 early fragments were searched again, about three times as hard and from another seed. In rev-vdW-DF2 that found a state over 0.1 eV lower (3% of a mean formation energy) in 6 of them, by at most 0.8 eV. The larger ones among them had had about 50 to 65 starts on PET-MAD, where later ones have 112."], "adsorption_energy_eV": {"reaction": "SiI3CH2CHCH2(g) → SiI3CH2CHCH2*", "rev-vdW-DF2": -0.94, "r²SCAN+rVV10": -1.24, "optB88-vdW": -0.9, "RPBE": 0.4, "range": "1.64 eV, 189% of their mean size (0.34 eV without RPBE)", "signs": "differ, but only by RPBE's"}, "formation_energy_eV": {"reaction": "3 CH4(g) + SiH4(g) + 3 HI(g) → SiI3CH2CHCH2* + 7 H2(g)", "rev-vdW-DF2": -0.14, "r²SCAN+rVV10": -0.17, "optB88-vdW": -0.19, "RPBE": 1.88, "range": "2.07 eV, 348% of their mean size (0.05 eV without RPBE)", "signs": "differ, but only by RPBE's"}, "desorption": {"about": "Whole, by detailed balance with an ideal gas, assuming that every collision sticks with no barrier, on 15 sites a nm². It may react sooner. The adsorbate's atoms vibrate harmonically on a rigid slab, with imaginary modes and those under 50 cm⁻¹ raised to that, which understates the entropy of what is loosely bound.", "°C": [200, 300, 400], "rev-vdW-DF2_zero_point_change_on_adsorbing_eV": 0.01, "free_energy_of_adsorption_at_10_Pa_eV": {"rev-vdW-DF2": [0.64, 0.97, 1.29], "r²SCAN+rVV10": [0.34, 0.66, 0.99], "optB88-vdW": [0.68, 1.01, 1.33]}, "log10_rate_constant_per_s": {"rev-vdW-DF2": [10.4, 12.0, 13.1], "r²SCAN+rVV10": [7.2, 9.4, 10.9], "optB88-vdW": [10.9, 12.4, 13.5], "range": [3.7, 3.0, 2.6]}, "unbound_at_this_structure_or_too_weakly_bound_for_a_rate_in": ["RPBE"]}, "in_rev-vdW-DF2": {"bonded": "C to 1 Co and 1 Si (×2)", "bonds_to_the_slab_Å": {"C1–Co(s)": [2.1], "C1–Si(s)": [2.12], "C4–Co(s)": [2.12], "C4–Si(s)": [2.22]}, "own_bonds_Å": {"C1–C4": 1.5, "C4–C6": 1.52, "C6–Si9": 1.88, "Si9–I10": 2.47, "Si9–I11": 2.46, "Si9–I12": 2.45}, "bader_charge_e": -0.64, "bader_charges_e": {"C1": -0.46, "C4": -0.33, "C6": -0.68, "Si9": 1.99, "I10": -0.45, "I11": -0.47, "I12": -0.47}, "work_function_eV": {"clean": 5.15, "with_it": 4.77}, "d_band_centre_of_the_bonded_atoms_when_clean_eV": -1.26, "largest_move_of_a_slab_atom_Å": 0.36, "wavenumbers_cm-1": "7 11 13 38 43 44 74 78 122 162 188 237 269 341 371 388 432 514 669 704 728 848 987 1027 1062 1115 1154 1159 1273 1355 1376 2851 2857 2884 2955 3010", "poses_and_their_eV_above_it_on_the_structures_mesh": [["C to 1 Co and 1 Si (×2)", 0.0], ["no bond to the slab", 0.17]], "structure_Å": "C1 0.00 0.00 1.58; H2 -0.99 0.08 2.08; H3 0.56 -0.85 2.00; C4 0.70 1.33 1.63; H5 -0.05 2.09 1.94; C6 1.98 1.43 2.44; H7 2.36 0.43 2.72; H8 2.80 1.94 1.89; Si9 1.78 2.43 4.02; I10 0.96 4.68 3.42; I11 0.12 1.32 5.46; I12 3.97 2.57 5.12; Co(s) 0.75 0.50 -0.32; Si(s) -1.21 -0.67 -0.02; Si(s) 0.77 2.77 -0.05"}, "run_times": ["a search for a fragment's poses with the learned potential PET-MAD (120 atoms): 1,133 s on 16 vCPUs (AMD EPYC).", "relaxations with a learned potential, and not DFT (120 atoms): 25 s on one shared H100.", "rev-vdW-DF2 relaxation of a slab, 7 runs (108 to 120 atoms): 32 to 438 s each on 16 vCPUs (AMD EPYC).", "rev-vdW-DF2 single point on a slab, with a search for lower electronic states, 3 runs (108 to 120 atoms): 27 to 418 s each on 16 vCPUs (AMD EPYC).", "r²SCAN+rVV10 single point on a slab, with a search for lower electronic states, 2 runs (108 to 120 atoms): 159 to 220 s each on 16 vCPUs (AMD EPYC).", "optB88-vdW single point on a slab, with a search for lower electronic states, 2 runs (108 to 120 atoms): 43 to 46 s each on 16 vCPUs (AMD EPYC).", "RPBE single point on a slab, with a search for lower electronic states, 2 runs (108 to 120 atoms): 38 to 71 s each on 16 vCPUs (AMD EPYC).", "rev-vdW-DF2 force constants of an adsorbate by finite differences in the DFT code, 2 runs (120 atoms): 594 to 947 s each on 16 vCPUs (AMD EPYC, Intel Xeon)."]}